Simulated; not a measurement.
{"material": "amorphous SiO₂/largely crystalline HfO₂ with an oxide layer of Po", "family": "dipole layers between amorphous silica and largely crystalline hafnia", "design": {"dopant": "Po", "codopant": null, "share": 50}, "added_cations_1e14_per_cm2": {"Po": 7.26}, "method": "Learned potentials made this structure. NEP89 quenched the two films, and PET-MAD relaxed them, and then, with every mass set to 25 u, melted the middle of the stack at 5000 K, held it at 3200 K for 4.5 ps, cooled it to 1400 K in 9 ps and then to 100 K, and relaxed it. r²SCAN at 500 eV (PAW, Γ point, dipole correction) then relaxed it for up to 12 steps, towards 0.12 eV/Å. Atoms tagged 0 stayed where the potentials put them, and those tagged 2 moved as one body. The undoped stacks' and crystalline oxides' values were calculated beforehand in the DFT code, with the same PAW files. A threshold shift is the vacuum step of a blank, which is the same stack with a layer of HfO₂, less this stack's.", "check_against_measurements": "This method missed its check: for six elements, differences between mean shifts were 0.32 V off, where 0.25 was allowed and predicting no change gives 0.44. That supports a large change's direction, and not its size. The other quantities are unchecked. No measured shift was compared for Po.", "limits": "There is no silicon channel, gate metal or fixed charge, and the layer was put at the interface by hand. The potentials have no explicit long-range electrostatics. PET-MAD's energies favour large dipoles more than r²SCAN's do, so it probably exaggerates differences between layers. The slab's free faces can set its gap. The melt's height is fixed by an assumed volume for each oxide, which the added thickness mostly repeats.", "note": "This is one small glass. Its step scatters from glass to glass by 0.6 to 1.2 V, depending on the layer, so only the mean of many is a prediction. A state's shares are as the DFT code divides it among the atoms, and another division would give other shares.", "zero_of_the_shifts": "The blank only adds HfO₂ to HfO₂, which should shift nothing, yet its vacuum step lies 0.26 ± 0.05 V from that of the stack with no layer, for an unknown cause. So the zero of these shifts is unsure by about that much, and those from the blank were mostly more negative than the measured ones.", "threshold_shift_of_all_cells_V": {"mean": -0.785, "standard_error": 0.059, "cells": 126, "mean_from_the_stack_with_no_layer": -0.517}, "r2SCAN": {"vacuum_step_hafnia_less_silica_eV": -0.239, "slab_gap_eV": 2.754, "highest_filled_state_shares": {"O": 0.95, "Si": 0.0, "Hf": 0.05, "Po": 0.0}, "lowest_empty_state_shares": {"O": 0.47, "Si": 0.01, "Hf": 0.01, "Po": 0.51}, "threshold_shift_V": -1.384, "largest_force_left_eV_per_angstrom": 0.052, "dopants": {"Po": {"effective_coordination_number": 3.77, "oxygen_bond_angstrom": 2.083, "share_of_its_oxygens_on_Si": 0.26, "share_of_its_oxygens_on_Hf": 0.56}}, "Si_O_Si_bridges": 42, "oxygens_on_one_Si": 12, "O_O_bonds": 0}, "structure_from_the_learned_potentials": {"cell_angstrom": [10.5, 10.5, 29.0], "elements": "O Si O Si O O O Si Si Si Si O O O O O O O Si O O O O O O O O Si Si O O O Si Si Si Si O O O O O Si O Si Si O O Si O O O Si Si Si O O Si O O O O O O O O O O Si Si O O Si O O O O Hf O Hf O Hf O O O O O O O Hf O O O O Hf O Hf Hf Hf Hf Hf O O O O O O O O Hf Hf O O O O O O O O Hf Hf O O Hf O Hf O O Hf O Hf O Hf O O Hf O Hf O Hf Hf O Hf O O Po O O Po Po Po Po O Po O O O O O O O O O O O O Po O Po", "tags": "111000110111011110001100110111010010110011110001111000000001000001000001122112111111121221121221221122221211112111222112122222222112112122121122111111111111111111111111", "positions_angstrom": [[10.232, 3.201, 10.441], [3.12, 1.664, 12.078], [6.16, 2.857, 9.061], [8.991, 2.382, 6.113], [5.299, 9.043, 7.012], [9.316, 6.219, 5.027], [4.729, 2.038, 12.268], [9.424, 1.919, 11.033], [4.609, 7.704, 7.595], [0.329, 5.446, 13.174], [5.37, 3.458, 12.72], [1.778, 9.943, 9.691], [9.418, 9.768, 7.375], [0.75, 8.959, 12.051], [7.09, 5.368, 9.485], [1.639, 4.855, 14.017], [4.462, 4.915, 9.382], [3.86, 3.095, 7.9], [1.38, 1.75, 6.472], [6.755, 5.609, 5.02], [2.043, 2.514, 12.904], [4.568, 7.73, 9.189], [10.026, 8.776, 5.026], [5.055, 3.831, 5.761], [6.026, 4.152, 11.376], [8.156, 1.568, 10.046], [8.08, 2.36, 7.467], [3.234, 5.414, 13.968], [0.388, 4.652, 10.194], [0.739, 5.443, 11.58], [10.437, 7.407, 7.225], [8.948, 2.091, 12.54], [5.292, 5.45, 5.693], [2.692, 6.386, 6.044], [2.573, 0.743, 9.169], [8.342, 5.941, 8.653], [3.592, 8.76, 11.5], [9.755, 5.534, 9.397], [0.071, 2.704, 6.385], [8.96, 0.892, 5.409], [1.855, 4.483, 9.45], [3.453, 9.216, 13.066], [9.88, 10.219, 17.767], [0.498, 9.674, 10.644], [9.948, 10.167, 5.876], [8.339, 5.241, 7.212], [8.464, 3.611, 5.194], [7.285, 1.729, 8.707], [10.344, 0.614, 10.893], [3.33, 6.755, 13.099], [6.562, 3.488, 13.772], [4.161, 2.634, 6.378], [5.199, 0.071, 7.527], [8.218, 5.172, 5.593], [0.951, 0.298, 5.874], [2.693, 2.35, 5.707], [10.4, 7.28, 5.594], [2.547, 5.174, 7.137], [3.906, 0.121, 8.505], [10.106, 8.686, 9.713], [8.208, 7.57, 8.494], [5.4, 6.366, 7.06], [3.919, 6.022, 5.01], [6.625, 0.3, 8.235], [1.715, 1.569, 8.035], [2.874, 1.687, 10.461], [4.995, 1.237, 6.401], [9.597, 8.398, 8.224], [3.162, 4.442, 8.465], [3.12, 7.67, 6.938], [1.366, 6.71, 5.192], [5.943, 4.275, 9.771], [3.877, 10.124, 16.563], [1.759, 9.767, 23.986], [1.76, 6.269, 23.99], [9.419, 4.689, 13.323], [6.322, 0.933, 19.152], [1.758, 2.767, 23.986], [8.332, 9.054, 17.428], [2.237, 3.297, 16.837], [2.96, 10.207, 20.287], [0.545, 6.114, 20.269], [5.133, 10.021, 20.19], [3.916, 2.408, 15.243], [7.914, 4.26, 18.713], [4.164, 4.52, 21.977], [3.722, 5.369, 15.481], [9.414, 4.525, 21.975], [2.91, 8.018, 23.562], [5.719, 6.332, 20.285], [2.767, 1.206, 19.18], [9.418, 8.017, 21.977], [5.852, 2.708, 20.208], [2.907, 1.018, 23.559], [6.685, 1.02, 22.173], [1.714, 2.539, 14.899], [0.324, 9.767, 22.457], [5.575, 6.269, 22.461], [9.452, 4.759, 19.925], [7.292, 7.724, 20.032], [9.411, 1.024, 21.974], [1.439, 4.52, 22.172], [9.45, 9.771, 23.925], [9.448, 2.772, 23.926], [7.102, 7.436, 18.069], [9.452, 6.269, 23.932], [7.949, 9.751, 19.647], [8.298, 6.226, 20.5], [4.267, 3.862, 16.692], [5.84, 4.559, 19.306], [6.689, 4.52, 22.171], [5.336, 2.023, 17.568], [0.025, 4.522, 18.159], [7.277, 0.338, 13.996], [4.16, 1.019, 21.976], [7.011, 6.269, 23.989], [4.201, 9.77, 23.934], [1.366, 0.581, 15.177], [9.002, 3.045, 17.267], [8.156, 1.02, 23.558], [8.149, 1.743, 18.782], [4.201, 6.267, 23.93], [8.161, 8.018, 23.561], [1.444, 8.018, 22.17], [2.907, 4.517, 23.56], [7.008, 2.771, 23.987], [6.691, 8.018, 22.172], [5.571, 2.77, 22.46], [7.01, 9.768, 23.987], [9.721, 0.683, 19.564], [4.974, 9.235, 13.716], [5.572, 9.768, 22.461], [9.642, 7.694, 18.532], [0.711, 10.07, 20.39], [0.322, 2.77, 22.457], [7.851, 2.097, 15.959], [8.158, 4.52, 23.56], [1.436, 1.018, 22.17], [8.516, 3.033, 14.271], [0.324, 6.27, 22.461], [10.296, 2.877, 15.335], [7.349, 6.191, 16.312], [4.166, 8.025, 21.979], [4.198, 2.769, 23.929], [0.406, 8.87, 14.165], [4.11, 4.392, 13.053], [5.773, 7.094, 11.595], [3.84, 6.848, 10.992], [5.438, 0.793, 15.894], [1.84, 10.282, 17.041], [1.668, 3.205, 18.84], [1.105, 8.459, 16.379], [6.55, 9.873, 12.512], [7.904, 8.322, 12.777], [0.257, 1.913, 18.044], [3.027, 0.229, 12.761], [8.449, 7.878, 15.874], [6.63, 10.266, 17.373], [2.406, 8.715, 18.961], [0.041, 6.918, 13.773], [6.488, 6.354, 14.49], [2.405, 8.714, 14.189], [3.954, 4.238, 18.655], [5.906, 5.007, 17.244], [10.415, 2.798, 20.358], [1.02, 7.128, 18.453], [8.487, 4.653, 15.992], [7.348, 6.35, 12.703]]}, "structure_after_r2SCAN": {"cell_angstrom": [10.5, 10.5, 29.0], "elements": "O Si O Si O O O Si Si Si Si O O O O O O O Si O O O O O O O O Si Si O O O Si Si Si Si O O O O O Si O Si Si O O Si O O O Si Si Si O O Si O O O O O O O O O O Si Si O O Si O O O O Hf O Hf O Hf O O O O O O O Hf O O O O Hf O Hf Hf Hf Hf Hf O O O O O O O O Hf Hf O O O O O O O O Hf Hf O O Hf O Hf O O Hf O Hf O Hf O O Hf O Hf O Hf Hf O Hf O O Po O O Po Po Po Po O Po O O O O O O O O O O O O Po O Po", "tags": "111000110111011110001100110111010010110011110001111000000001000001000001122112111111121221121221221122221211112111222112122222222112112122121122111111111111111111111111", "positions_angstrom": [[10.251, 3.187, 10.395], [3.052, 1.746, 12.036], [6.166, 2.859, 9.054], [8.991, 2.382, 6.113], [5.299, 9.043, 7.012], [9.316, 6.219, 5.027], [4.658, 2.092, 12.292], [9.434, 1.924, 11.013], [4.609, 7.704, 7.595], [0.259, 5.523, 13.136], [5.294, 3.532, 12.697], [1.784, 9.971, 9.688], [9.418, 9.768, 7.375], [0.812, 8.907, 12.002], [7.085, 5.37, 9.472], [1.556, 4.887, 13.97], [4.45, 4.926, 9.381], [3.86, 3.095, 7.9], [1.38, 1.75, 6.472], [6.755, 5.609, 5.02], [1.959, 2.617, 12.8], [4.565, 7.743, 9.18], [10.026, 8.776, 5.026], [5.055, 3.831, 5.761], [6.006, 4.133, 11.347], [8.176, 1.536, 10.024], [8.08, 2.36, 7.467], [3.139, 5.489, 13.888], [0.381, 4.655, 10.181], [0.703, 5.476, 11.551], [10.437, 7.407, 7.225], [8.909, 2.17, 12.489], [5.292, 5.45, 5.693], [2.692, 6.386, 6.044], [2.582, 0.759, 9.161], [8.342, 5.941, 8.653], [3.667, 8.847, 11.478], [9.752, 5.533, 9.382], [0.071, 2.704, 6.385], [8.96, 0.892, 5.409], [1.855, 4.502, 9.448], [3.41, 9.324, 13.026], [9.726, 10.393, 17.642], [0.514, 9.676, 10.642], [9.948, 10.167, 5.876], [8.339, 5.241, 7.212], [8.464, 3.611, 5.194], [7.286, 1.727, 8.703], [10.341, 0.599, 10.962], [3.148, 6.827, 13.02], [6.475, 3.598, 13.758], [4.161, 2.634, 6.378], [5.199, 0.071, 7.527], [8.218, 5.172, 5.593], [0.951, 0.298, 5.874], [2.693, 2.35, 5.707], [10.4, 7.28, 5.594], [2.547, 5.174, 7.137], [3.906, 0.121, 8.505], [10.124, 8.696, 9.697], [8.208, 7.57, 8.494], [5.4, 6.366, 7.06], [3.919, 6.022, 5.01], [6.625, 0.3, 8.235], [1.715, 1.569, 8.035], [2.887, 1.749, 10.41], [4.995, 1.237, 6.401], [9.597, 8.398, 8.224], [3.162, 4.442, 8.465], [3.12, 7.67, 6.938], [1.366, 6.71, 5.192], [5.933, 4.284, 9.756], [3.642, 10.34, 16.531], [1.554, 9.96, 23.853], [1.555, 6.462, 23.858], [9.319, 4.811, 13.244], [6.19, 1.108, 19.056], [1.552, 2.96, 23.854], [8.181, 9.205, 17.311], [2.145, 3.362, 16.76], [2.818, 10.37, 20.181], [0.406, 6.303, 20.134], [4.957, 10.206, 20.06], [3.827, 2.55, 15.12], [7.787, 4.459, 18.581], [3.959, 4.712, 21.844], [3.624, 5.47, 15.394], [9.208, 4.718, 21.843], [2.705, 8.211, 23.429], [5.553, 6.543, 20.157], [2.609, 1.346, 19.044], [9.212, 8.21, 21.844], [5.7, 2.886, 20.078], [2.701, 1.21, 23.426], [6.48, 1.213, 22.04], [1.62, 2.667, 14.817], [0.119, 9.96, 22.324], [5.37, 6.462, 22.328], [9.315, 4.953, 19.801], [7.148, 7.922, 19.962], [9.205, 1.217, 21.841], [1.234, 4.712, 22.039], [9.245, 9.964, 23.792], [9.243, 2.965, 23.794], [6.971, 7.616, 17.987], [9.247, 6.462, 23.8], [7.794, 9.96, 19.556], [8.135, 6.398, 20.37], [4.167, 3.98, 16.628], [5.704, 4.757, 19.228], [6.484, 4.713, 22.038], [5.21, 2.188, 17.446], [-0.065, 4.682, 18.045], [7.226, 0.48, 13.96], [3.955, 1.212, 21.844], [6.806, 6.462, 23.857], [3.996, 9.963, 23.802], [1.223, 0.73, 15.109], [8.892, 3.207, 17.184], [7.95, 1.212, 23.426], [8.003, 1.94, 18.677], [3.996, 6.46, 23.797], [7.955, 8.211, 23.428], [1.239, 8.211, 22.038], [2.701, 4.71, 23.428], [6.803, 2.964, 23.855], [6.486, 8.21, 22.04], [5.366, 2.963, 22.328], [6.805, 9.961, 23.854], [9.556, 0.876, 19.482], [4.932, 9.399, 13.681], [5.367, 9.961, 22.329], [9.514, 7.84, 18.381], [0.533, 10.244, 20.25], [0.116, 2.962, 22.325], [7.808, 2.22, 15.886], [7.953, 4.712, 23.427], [1.23, 1.211, 22.037], [8.44, 3.12, 14.21], [0.118, 6.463, 22.328], [10.218, 3.043, 15.251], [7.24, 6.326, 16.288], [3.961, 8.218, 21.847], [3.993, 2.962, 23.796], [0.406, 8.938, 14.117], [4.048, 4.519, 12.938], [5.703, 7.03, 11.598], [3.793, 6.94, 10.974], [5.212, 0.886, 15.83], [1.566, 10.457, 17.012], [1.545, 3.356, 18.749], [0.925, 8.612, 16.269], [6.512, 10.0, 12.498], [7.815, 8.423, 12.743], [0.143, 2.052, 17.956], [2.896, 0.306, 12.692], [8.294, 8.03, 15.764], [6.478, 10.428, 17.277], [2.234, 8.912, 18.834], [0.036, 6.988, 13.777], [6.354, 6.483, 14.466], [2.403, 8.836, 14.188], [3.809, 4.4, 18.571], [5.765, 5.162, 17.165], [10.255, 2.991, 20.222], [0.895, 7.298, 18.357], [8.352, 4.788, 15.874], [7.282, 6.45, 12.744]]}, "run_times": ["melt and quench of 2 cells with the learned potential PET-MAD, 64 runs (168 atoms): 2,073 to 5,626 s each on 4 vCPUs (AMD EPYC, Intel Xeon).", "r²SCAN relaxation, 128 runs (168 atoms): 518 to 2,267 s each on 16 vCPUs (AMD EPYC, Intel Xeon).", "HSE06 single point, 4 runs (168 atoms): 678 to 897 s each on 16 vCPUs (AMD EPYC)."]}